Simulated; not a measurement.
{"formula": "Sc12Ni6Ag", "space_group": "Im-3", "property": "plasma frequency and Fermi velocity", "method": {"name": "r²SCAN", "program": "The DFT code and BoltzTraP2 26.3.1", "known_error": "In our tests on 28 metals, its plasma frequencies missed the measured ones by 13% in the median and were mostly too high, most of all in the magnets Fe and FeSn, at 1.7 and 2.6 times the measured."}, "notes": ["BoltzTraP2 interpolated the bands from 647 irreducible k-points. The sums over the Fermi surface are at 300 K, without spin–orbit coupling. The plasma frequency is Drude's, unscreened. All electrons are taken to have one mean free path λ, which isn't calculated. Correlations that make electrons heavier are left out.", "These are the figures of the magnetic order that is given, and can change much with that order."], "caution": "The crystal's structure or ground state is in some doubt; see the notes after the results.", "values": {"plasma_frequency_eV": 1.31, "rms_fermi_velocity_1e5_m_per_s": 1.15, "resistivity_times_mean_free_path_1e-16_ohm_m2": 37.2, "spin_polarisation_of_current_percent": -16}, "structure": {"cell": {"a": 8.982}, "sites": [["Sc", "24g", 0, 0.1866, 0.2979], ["Ni", "12e", 0.1312, 0, 0.5], ["Ag", "2a", 0, 0, 0]], "relaxed_in": "r²SCAN", "starting_structure": "a calculated one from the Alexandria database"}, "ground_state": {"method": "r²SCAN", "program": "dft", "energy_above_hull_meV_per_atom": 41, "magnetic_order": "ferromagnetic", "kind_of_order_is_decided_in_this_method": false}, "notes_on_the_results": {"notes": ["The mean plasma frequency is 0.85 eV for the majority spin and 1.00 eV for the minority spin, which add in squares. In these sums the two spins have 0.34 and 0.60 states per eV and atom, with root-mean-square velocities of 1.24 and 1.10 × 10⁵ m/s. With one relaxation time, the current's spin polarisation is 16%, in favour of the minority spin.", "The remaining notes are on the crystal's structure and ground state.", "The magnetic order is undecided, since a rougher run with opposed spins, which are slight within the atomic spheres, ended near or below parallel spins and wasn't followed up. DFT often gives a metal weak moments that the real one lacks, so this one's may not be real."]}, "run_times": {"this_property": ["r²SCAN single point with band energies, 10 runs (19 atoms, 256 k-points, spin-polarised): from 25 s (bands at 18 k-points) to 4.6 min (bands at 320 k-points) on 16 vCPUs (Intel Xeon), summing to 25 min.", "BoltzTraP2, band interpolation and Boltzmann transport, 5 runs (19 atoms): from 8 s (24 bands, 18 irreducible k-points) to 17 s (25 bands, 647 irreducible k-points) on 4 vCPUs (AMD EPYC), summing to 53 s.", "Together these used 6.6 vCPU-hours."]}}